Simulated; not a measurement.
{"formula": "Pt3Te4", "space_group": "R-3m", "property": "electron–phonon coupling and superconductivity", "method": {"name": "Harmonic phonons and their coupling to the electrons by linear response in PBEsol, with spin–orbit coupling, and then the isotropic Eliashberg equations, with an assumed μ* of 0.13, the conventional value (arXiv:cond-mat/9604124), which we take at the phonons' root mean square energy", "program": "dft", "known_error": "In our tests on 11 heavy superconductors it gave 0.4 to 3.4 times the measured transition temperatures, and typically 0.8 times."}, "notes": ["The mesh of phonons stands for a supercell 15 Å wide. The electrons' smearing of 0.4 eV, with which the phonons were calculated, can hide a weak charge-density wave. For the sums over the Fermi surface, the phonons and their coupling were interpolated onto a much denser mesh.", "A transition temperature of zero means that none was found down to 0.1 K.", "It's in PBEsol since the DFT code's linear response in r²SCAN doesn't take spin–orbit coupling."], "caution": "Some of these results are doubtful; see the notes after them.", "values": {"electron_phonon_coupling_lambda": 0.29, "lambda_by_the_element_that_moves": {"Pt": 0.14, "Te": 0.16}, "three_lowest_branches_share_of_lambda_percent": 33, "most_strongly_coupled_share_of_the_zone_that_gives_half_of_lambda_percent": 43, "superconducting_temperature_K": 0.0, "superconducting_temperature_at_other_mu_star_K": {"0.10": 0, "0.16": 0}, "superconducting_temperature_anisotropic_K": 0.0, "sommerfeld_coefficient_with_phonon_enhancement_mJ_per_K2_per_mol_of_formula_units": 6.9, "states_of_both_spins_at_fermi_level_per_eV_per_atom": 0.32, "plasma_energy_eV": 4.3, "root_mean_square_fermi_speed_1e6_m_per_s": 0.72, "coupling_weighted_logarithmic_mean_phonon_energy_meV": 11, "coupling_weighted_root_mean_square_phonon_energy_meV": 13, "lambda_times_mean_square_phonon_energy_meV2": 52, "phonon_energy_below_which_half_of_lambda_lies_meV": 11, "highest_phonon_energy_meV": 23}, "structure": {"cell": {"a": 3.996, "c": 35.965}, "sites": [["Pt", "3a", 0, 0, 0], ["Pt", "6c", 0, 0, 0.1464], ["Te", "6c", 0, 0, 0.2949], ["Te", "6c", 0, 0, 0.4459]], "relaxed_in": "r²SCAN+rVV10", "starting_structure": "a measured one from the Crystallography Open Database"}, "measured": ["The measured resistivity is about 26 μΩ cm, in the basal plane, at room temperature, by a four-point probe, on a single crystal (Boukhvalov et al., The Journal of Physical Chemistry Letters, 2021).", "A measured resistivity includes scattering by defects, and in a magnet by spins."], "ground_state": {"method": "r²SCAN+rVV10", "program": "dft", "energy_above_hull_meV_per_atom": 0, "magnetic_order": "none"}, "notes_on_the_results": {"notes": ["The values aren't for the structure given, but for the one to which it relaxes again in PBEsol without dispersion forces or spin–orbit coupling, where its volume is 2.3% smaller and its cell's proportions change by 2%.", "With an eighth of the points on the mesh for the Fermi surface, λ comes out 2% higher. The full mesh's density of states is within 3% of the converged one. The phonons' own mesh wasn't refined. At q = (0, 0, 1.5) and q = (0.5, 0, 0.5) in the reciprocal axes of the cell that is given, where a distortion would double the primitive cell, the phonons are merely interpolated, so an instability there could be missed."]}, "run_times": {"this_property": ["PBEsol single point (7 atoms, 64 k-points): 5 s on 4 vCPUs (AMD EPYC).", "PBEsol relaxation (7 atoms, 338 k-points, 6 steps): 15 s on 4 vCPUs (AMD EPYC).", "PBEsol relaxation (7 atoms, 675 k-points, 5 steps): 11 s on 16 vCPUs (AMD EPYC).", "PBEsol+SOC DFPT electron–phonon coupling with its ground state, Boltzmann resistivity and Eliashberg equations (7 atoms, 128 k-points, 16-point q-mesh, 3,456-point fine k- and q-mesh): 7.2 h on 60 vCPUs (Intel Xeon).", "Together these used 430 vCPU-hours."]}}